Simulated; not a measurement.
{"formula": "YNiAuSi2", "space_group": "I-4m2", "property": "Bader charges", "method": {"name": "r²SCAN, with Bader's analysis of the density", "program": "our DFT code", "known_error": "In our tests on over 100 crystals, our DFT code's and VASP's mean charges of an element differed by 0.01 e in the median, and by about 0.3 e at most, in perchlorates, where our DFT code's match a calculation with all the electrons."}, "notes": ["A Bader charge is not an oxidation state: in a salt it's usually smaller, and in an alloy it also counts how the atoms share the space.", "Our own script averages the atoms' charges, and gives any maximum of the density on a bond between two like atoms of a non-metal or metalloid to those atoms.", "Electrons between the atoms, as in an electride, count as an atom's unless the density has a maximum there.", "The values leave out spin–orbit coupling."], "values": {"mean_charges_e": {"Y": 1.74, "Ni": -0.29, "Au": -1.35, "Si": -0.05}, "mean_basin_volumes_Å3": {"Y": 15.0, "Ni": 14.0, "Au": 22.1, "Si": 15.8}}, "structure": {"cell": {"a": 4.064, "c": 9.997}, "sites": [["Y", "2a", 0, 0, 0], ["Ni", "2c", 0, 0.5, 0.25], ["Au", "2d", 0, 0.5, 0.75], ["Si", "4e", 0, 0, 0.3837]], "relaxed_in": "r²SCAN", "starting_structure": "a calculated one from the Open Quantum Materials Database"}, "ground_state": {"method": "r²SCAN", "program": "our DFT code", "energy_above_hull_meV_per_atom": 49, "magnetic_order": "none"}, "run_times": {"this_property": ["Our DFT code, r²SCAN single point with Bader charges (5 atoms, 1,125 k-points): 22 s on 4 vCPUs (AMD EPYC)."]}}